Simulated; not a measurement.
{"formula": "Li2Sn(OH)6·2H2O", "space_group": "P2_1/c", "property": "relaxed structure and formation energy", "method": {"name": "r²SCAN+rVV10", "program": "dft", "known_error": "On layered crystals in our tests, it missed measured formation enthalpies by 0.08 eV per atom and volumes by 1.9% on average. Its competing phases and elements may have used any of our builds. Put on one zero, their energies agreed within 0.13 meV per atom in nine of ten, but about one magnetic run in fifty ended in another state."}, "notes": ["A learned potential took the relaxation's first steps, and DFT finished it. No distortion of lower symmetry was looked for, except any that an order of spins or orbitals brings, so the crystal may be unstable against one.", "The values with spin–orbit coupling rest on a further run, with no atom moved. All the others leave it out.", "The hull is built from a list of measured and predicted phases of these elements, in the same method. Most of those were relaxed by a learned potential and then loosely by DFT, which in a few left the potential's cell as it was.", "The formation energy leaves out zero-point energy, which matters with so much hydrogen.", "A label such as O1 counts that element's sites, in the structure's order.", "The formation energy is relative to bcc Li, grey Sn, O₂ molecules and H₂ molecules.", "The gap in r²SCAN+rVV10 is typically 20 to 30% too narrow, by our tests."], "values": {"formation_energy_eV_per_atom": -1.397, "energy_above_hull_meV_per_atom": 0, "cohesive_energy_eV_per_atom": 3.91, "band_gap_eV": 5.02, "gap_is_direct": false, "least_direct_gap_eV": 5.06, "density_g_per_cm3": 2.75, "volume_Å3_per_atom": 7.78, "magnetic_order": "none", "formation_energy_with_spin_orbit_eV_per_atom": -1.396, "band_gap_with_spin_orbit_eV": 5.02, "least_direct_gap_with_spin_orbit_eV": 5.06, "dimensions_of_bonding": 2, "is_polar": false, "nearest_neighbours_Å": {"O–H": 0.98, "Li–O": 1.93, "Sn–O": 2.06}, "neighbours": {"Li": "4 O (1 at 1.93, 2 at 1.94 and 1 at 2.01 Å) [LiO₄ tetrahedron, angles 98 to 117°]", "Sn": "6 O (2 at 2.06, 2 at 2.07 and 2 at 2.08 Å) [SnO₆ octahedron, angles 87 to 93°]", "O1, O2 and O3": "1 H at 0.98 Å, 1 Li at 1.93 to 1.94 Å and 1 Sn at 2.06 to 2.08 Å", "O4": "2 H at 1.00 Å (110° apart) and 1 Li at 2.01 Å", "H1, H2 and H3": "1 O at 0.98 Å, facing 1 O at 1.78 to 1.82 Å (O–H···O 161 to 178°)", "H4 and H5": "1 O at 1.00 Å, facing 1 O at 1.62 to 1.63 Å (O–H···O 170 to 172°)"}, "shortest_distances_of_other_pairs_Å": {"Li–Sn": 3.52, "Li–Li": 3.64}, "lowest_mixture_of_other_formulas": [{"formula": "Li2Sn(OH)6", "space_group": "P2_1/c", "share_of_atoms": 0.714, "formation_energy_eV_per_atom": -1.515, "structure_is_from": "the Materials Project"}, {"formula": "H2O", "space_group": "R-3", "share_of_atoms": 0.286, "formation_energy_eV_per_atom": -1.067, "structure_is_from": "the Materials Project"}], "energy_above_that_mixture_meV_per_atom": -9}, "measured": ["Measured at 100 K: a = 6.103 Å, b = 10.471 Å, c = 6.000 Å and β = 118.25° (Kamaha and Reuter, Acta Crystallographica E, 2013; COD 2238073). The relaxed volume is 3.2% smaller. In the measured cell, the relaxed fractional coordinates put every atom but H within 0.05 Å of its measured place, and every H within 0.11 Å. A measured place of H is often rough, above all where it was found with X-rays, which hardly see H and put it too near the atom that it is bonded to.", "Measured: volume 8.04 Å³/atom (100 K, diffraction)."], "structure": {"cell": {"a": 6.043, "b": 10.284, "c": 5.957, "beta": 117.98}, "sites": [["Li", "4e", 0.3274, 0.0665, 0.655], ["Sn", "2a", 0, 0, 0], ["O", "4e", 0.0896, 0.1165, 0.7721], ["O", "4e", 0.2111, 0.1202, 0.3074], ["O", "4e", 0.3261, 0.6057, 0.6051], ["O", "4e", 0.3497, 0.6281, 0.1792], ["H", "4e", 0.0646, 0.6227, 0.8894], ["H", "4e", 0.1507, 0.2103, 0.2885], ["H", "4e", 0.3014, 0.6972, 0.6328], ["H", "4e", 0.3594, 0.6242, 0.3515], ["H", "4e", 0.477, 0.1314, 0.3036]], "relaxed_in": "r²SCAN+rVV10", "before_relaxation": {"source": "a measured one from the Crystallography Open Database", "space_group": "P2_1/c", "cell": {"a": 6.103, "b": 10.471, "c": 6, "beta": 118.25}, "sites": [["Li", "4e", 0.3284, 0.0657, 0.6561], ["Sn", "2a", 0, 0, 0], ["O", "4e", 0.0924, 0.1135, 0.7773], ["O", "4e", 0.207, 0.1177, 0.3056], ["O", "4e", 0.322, 0.6041, 0.6074], ["O", "4e", 0.3497, 0.6277, 0.1795], ["H", "4e", 0.0656, 0.6208, 0.8722], ["H", "4e", 0.1562, 0.2053, 0.2939], ["H", "4e", 0.3035, 0.693, 0.6341], ["H", "4e", 0.3643, 0.6229, 0.3458], ["H", "4e", 0.4825, 0.1349, 0.2929]]}}, "notes_on_the_results": {"notes": ["Through its 4 O, Li shares corners with 3 Sn. Through its 6 O, Sn shares corners with 6 Li.", "The strongest bonds, judged by their lengths, form layers, and the shortest contact between those is O–H at 1.81 Å. Between atoms other than H it is O–O at 2.77 Å.", "Another structure of this formula, one from the Materials Project in space group P2_1/c too, lies 5 meV per atom above the crystal, which counts as a tie, and its volume is about 3% larger.", "The relaxed crystal is itself among the listed phases, one from the Materials Project, and the Materials Project or the COD lists a sample in its space group.", "No moments survive from a start with parallel spins.", "The band gap is indirect, from the zone-boundary point k = (0.5, 0, 0) to Γ. The least direct gap lies at Γ. Here k is in the reciprocal axes of the conventional cell."]}, "run_times": {"relaxation_and_ground_state": ["The learned potential PET-MAD, first guess at the structure, which DFT may not use (42 atoms): 11 s on 4 vCPUs (AMD EPYC).", "r²SCAN+rVV10 single point (42 atoms, 32 k-points, spin-polarised): 16 s on 16 vCPUs (AMD EPYC).", "r²SCAN+rVV10 single point (42 atoms, 20 k-points): 15 s on 4 vCPUs (AMD EPYC).", "r²SCAN+rVV10 relaxation, 2 runs (42 atoms): 14 s (32 k-points, 8 steps) and 16 s (132 k-points, 2 steps) on 16 vCPUs (AMD EPYC).", "r²SCAN+rVV10 single point with band energies, 2 runs (42 atoms, 32 k-points): 8 s (bands at 85 k-points) and 9 s (bands at 10 k-points) on 16 vCPUs (AMD EPYC).", "r²SCAN+rVV10+SOC single point with band energies (42 atoms, 20 k-points, bands at 13 k-points): 17 s on 16 vCPUs (AMD EPYC).", "Together these used 23 vCPU-minutes."]}}